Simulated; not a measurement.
{"formula": "Ba2LaAg5S6", "space_group": "C2/m", "property": "effective masses", "method": {"name": "r²SCAN without spin–orbit coupling or phonons, as the bare bands' conductivity masses, averaged over each edge's carriers at 300 K", "program": "The DFT code and BoltzTraP2 26.3.1", "known_error": "In our tests against HSE06 with spin–orbit coupling, r²SCAN's mean masses were 8% off for the electrons of 12 semiconductors and 13% off for the holes of nine, which were mostly too light."}, "notes": ["A carrier's mass is the harmonic mean over directions.", "The distance to the next band is the least at one k-point, among the states within 0.1 eV of the edge.", "Coordinates of k are in the reciprocal axes of the conventional cell.", "The remaining notes are on the crystal's structure and ground state.", "r²SCAN puts Cu's and Ag's filled d levels too high, so such a compound's gap is typically 0.6 to 1.1 eV too narrow, and can close."], "structure": {"cell": {"a": 14.029, "b": 4.266, "c": 11.261, "beta": 94.73}, "sites": [["Ag", "2a", 0, 0, 0], ["Ag", "4i", 0.0196, 0, 0.2533], ["Ag", "4i", 0.3562, 0, 0.0358], ["Ba", "4i", 0.2509, 0, 0.709], ["La", "2d", 0, 0.5, 0.5], ["S", "4i", 0.1322, 0, 0.4477], ["S", "4i", 0.1581, 0, 0.0996], ["S", "4i", 0.4141, 0, 0.2574]], "relaxed_in": "r²SCAN", "starting_structure": "a measured one from the Crystallography Open Database"}, "values": {"electron_mass_mₑ": 0.72, "electron_masses_by_direction_mₑ": {"along b": 0.45, "at 11° from a": 0.6, "at 11° from the normal to the ab plane": 3.6}, "electron_density_of_states_mass_mₑ": 0.85, "effective_density_of_conduction_states_at_300_K_per_cm3": 2e+19, "conduction_bottom_at": "zone-boundary point k = (1, 0, −0.5)", "distance_to_the_next_conduction_band_eV": 0.57, "hole_mass_mₑ": 1.4, "hole_masses_by_direction_mₑ": {"along b": 0.69, "at 27° from a": 2.2, "at 27° from the normal to the ab plane": 3.5}, "hole_density_of_states_mass_mₑ": 1.4, "effective_density_of_valence_states_at_300_K_per_cm3": 4.2e+19, "valence_top_at": "Γ", "distance_to_the_next_valence_band_eV": 0.23}, "ground_state": {"method": "r²SCAN", "program": "dft", "energy_above_hull_meV_per_atom": 0, "magnetic_order": "none"}, "run_times": {"this_property": ["r²SCAN single point with band energies, 5 runs (14 atoms, 36 k-points): from 8 s (bands at 50 k-points) to 30 s (bands at 320 k-points) on 16 vCPUs (AMD EPYC), summing to 1.7 min.", "BoltzTraP2, band interpolation and Boltzmann transport (14 atoms, 5 bands, 476 irreducible k-points): 5 s on 4 vCPUs (AMD EPYC).", "Together these used 27 vCPU-minutes."]}}